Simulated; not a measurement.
{"formula": "Zr3N2", "space_group": "Immm", "property": "orbital make-up of the electronic states", "method": {"name": "r²SCAN, with Löwdin's projections of the states", "program": "our DFT code", "known_error": "In our tests on 61 crystals, our DFT code and VASP agreed within 0.05 eV on a centre and 1 point on a share nine times in ten, but another choice of orbitals often changes a share by 10 to 60% of itself, and typically moves a centre by 0.1 eV, or by 0.3 for an early metal's d and 0.7 for a metal's p."}, "notes": ["Our DFT code projects the states on free atoms' orbitals, made orthogonal by Löwdin's method, and our own script averages over energy, so counts and shares are approximate.", "A shell's centre is the mean energy of the middle 80% of its filled states, over all its element's atoms, and its marks are the means around their 10% and 90% points. Its count includes its share of the bonds, so a formally empty shell has one too.", "What a shell has below the lowest energy that is counted, as in the 2s bands of N, O and F, is left out, so its count can be short.", "Energies are from the Fermi level, and states are counted down to −12 eV. A shell may have gaps between its marks, so its centre is a mean and needn't be a level. Weight in a distant band can pull a mark far out, and the centre too.", "Densities of states are of both spins, and are converged to about 5%, except beside narrow peaks and in dips. Those at the Fermi level are averaged over about 0.1 eV, so beside a steep edge they take in its tail.", "The rest of the states lies in shells that aren't named, such as most elements' outer s, or in no orbital, as between the atoms. Most metals' empty p shells aren't projected on, so their neighbours' counts and shares take in part of that weight."], "values": {"filled_shells": {"Zr 4d": {"electrons_per_atom": 2.7, "centre_eV": -2.83, "lower_mark_eV": -5.9, "upper_mark_eV": -0.5}, "N 2p": {"electrons_per_atom": 4.1, "centre_eV": -5.11, "lower_mark_eV": -6.3, "upper_mark_eV": -3.9}}, "states_at_the_fermi_level_per_eV_per_atom": 0.39, "mean_states_per_eV_per_atom_in_ranges_from_the_fermi_level": {"−1.5 to 0 eV": 0.45, "−0.3 to 0 eV": 0.35, "0 to 0.3 eV": 0.45, "0 to 1.5 eV": 0.45}, "shares_at_the_fermi_level_percent": {"Zr 4d": 86, "N 2p": 9, "the rest": 5}, "states_at_the_fermi_level_per_eV_per_atom_of_its_element": {"Zr 4d": 0.56, "N 2p": 0.089}}, "structure": {"cell": {"a": 3.277, "b": 4.512, "c": 9.909}, "sites": [["Zr", "2a", 0, 0, 0], ["Zr", "4i", 0, 0, 0.3195], ["N", "4j", 0.5, 0, 0.1632]], "relaxed_in": "r²SCAN", "starting_structure": "a calculated one from the Open Quantum Materials Database"}, "ground_state": {"method": "r²SCAN", "program": "our DFT code", "energy_above_hull_meV_per_atom": 9, "magnetic_order": "none"}, "notes_on_the_results": {"notes": ["Within 1.5 eV of the Fermi level the density of states, per eV and atom and averaged over about 0.1 eV, is highest (0.76) at −1.45 eV. It stays above half of that from −2.23 to −0.63 eV. Within 1.5 eV of the Fermi level it is lowest (0.33) at +0.90 eV."]}, "run_times": {"this_property": ["Our DFT code, r²SCAN single point with density of states (5 atoms, 11×11×11 k-mesh, 21×21×21 k-mesh for the density of states): 12 s on 16 vCPUs (AMD EPYC)."]}}